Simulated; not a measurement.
{"formula": "BaCuTeF", "space_group": "P4/nmm", "property": "electric field gradients and quadrupole couplings", "method": {"name": "r²SCAN", "program": "dft", "known_error": "In our tests on 74 crystals, 83 quadrupole couplings of various elements lay typically 10% from the measured ones, and within 25% four times in five, though small ones can be far off."}, "notes": ["The gradients are for atoms at rest. Vzz is the tensor's principal value of largest size. A coupling is the size of eQVzz/h, for the isotope's tabulated quadrupole moment Q (Stone, IAEA, INDC(NDS)-0833, 2021).", "Spin–orbit coupling is left out, which can move the gradients at and beside Te. In our tests it moved some heavy elements' by next to nothing, and Bi's in Bi₂Se₃ by over half.", "The remaining notes are on the crystal's structure and ground state.", "r²SCAN puts Cu's and Ag's filled d levels too high, so such a compound's gap is typically 0.6 to 1.1 eV too narrow, and can close.", "With spin–orbit coupling a gap in r²SCAN is usually too narrow, so it needn't be nearer the real one than the gap without."], "values": {"sites": {"Ba": {"Vzz_1e21_V_per_m2": 2.84, "asymmetry": 0.0, "isotope": "137Ba", "quadrupole_coupling_size_MHz": 16.2, "highest_NQR_line_MHz": 8.11}, "Cu": {"Vzz_1e21_V_per_m2": 0.078, "asymmetry": 0.0, "Vzz_axis": "along c", "isotope": "63Cu", "quadrupole_coupling_size_MHz": 0.417, "highest_NQR_line_MHz": 0.209}, "Te": {"Vzz_1e21_V_per_m2": -2.49, "asymmetry": 0.0}, "F": {"Vzz_1e21_V_per_m2": 0.2, "asymmetry": 0.0}}}, "structure": {"origin_choice": 2, "cell": {"a": 4.42, "c": 9.425}, "sites": [["Ba", "2c", 0.25, 0.25, 0.3433], ["Cu", "2a", 0.75, 0.25, 0], ["Te", "2c", 0.25, 0.25, 0.84], ["F", "2b", 0.75, 0.25, 0.5]], "relaxed_in": "r²SCAN", "starting_structure": "a calculated one from the Materials Project"}, "ground_state": {"method": "r²SCAN", "program": "dft", "energy_above_hull_meV_per_atom": 0, "magnetic_order": "none"}, "notes_on_the_results": {"notes": ["By Löwdin's projections, Cu's d orbitals hold 9.87 electrons, and dxy + dx²−y² − (dxz + dyz)/2 − dz² is +0.01, with z along the axis of Vzz. These counts move charge from anions to cations, so they compare only between sites with like neighbours, and to about 0.03 electron. A positive imbalance makes Vzz more positive, but uneven p orbitals, which aren't counted, often outweigh it."]}, "run_times": {"this_property": ["r²SCAN single point with electric field gradients (8 atoms, 196 k-points): 6 s on 4 vCPUs (AMD EPYC).", "r²SCAN single point (8 atoms, 196 k-points): 14 s on 4 vCPUs (Intel Xeon).", "Together these used 80 vCPU-seconds."]}}